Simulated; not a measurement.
{"material": "amorphous La₄₆Hf₃₇Zr₁₇ oxide", "family": "amorphous high-κ oxides", "design": {"base": "La", "second": "Hf", "second_percent": 37, "third": "Zr", "third_percent": 17, "fourth": null, "fourth_percent": 0, "nitrogen": 0}, "nominal_atomic_percent": {"Hf": 13.36, "La": 16.61, "O": 63.9, "Zr": 6.14}, "method": "The learned potential PET-MAD-S 1.6 cooled 6 melts of about 97 atoms (starting temperature 3900 to 4500 K) at 86 to 99 K/ps, with its pressure corrected to DFT's, to 45% of their starting temperature, and then to 300 K in a few ps. r²SCAN+rVV10 then relaxed each glass's atoms and volume at 0 K. Springs kept the hot anions from pairing. So fast a quench leaves more disorder than a real glass has, and the composition may really crystallise or unmix. VASP then calculated the cells in r²SCAN+rVV10 at one k-point, without spin. A cell counts as relaxed if no force is over 0.15 eV/Å. A learned potential proposes how the ions follow a strain or a field, and directions in which it slides are pinned. That can leave one cell's modulus a fifth too high. The moduli are Voigt's averages, an upper bound. Neighbours are counted within 1.32 times the cation's usual distance to its three nearest anions, and their means are over the cations. The mean bond length averages each kind of bond's median. The formation energy is from the elements' crystals and molecules, whose runs had their own cutoff and k-meshes, with no correction. The electrons' responses are plain r²SCAN's. The spectrum is of independent electrons on a finer mesh, with the empty bands raised by HSE06's shift. Tauc's line is fitted where α is 30,000 to 200,000 per cm, and no gap is given where it ends well below the cells' lowest transitions. The index is at 633 nm, from ε∞ in a finite field, with that spectrum's dispersion.", "check_against_measurements": {"summary": "Against measurements on dense films and bulk glasses of oxides and oxynitrides, this method's mean error, and its root-mean-square error in a change, were: density 1% low and 5% (45 cases); Young's modulus 18% low and 21% (29 cases); index 1% high and 3% (34 cases); dielectric constant κ 3% low and 37% (76 cases); Tauc gap 13% low and 23% (31 cases, and 1 with no value). Over amorphous materials of all sorts, they were 1% high and 2% for 50 bond lengths, and 1% high and 13% for 53 coordination numbers. No formation energy or thermal conductivity was compared.", "properties": {"density": {"bar": "met", "least_change_taken_as_resolved": "12%"}, "Young's modulus": {"bar": "missed, with an error in a change of 21% (23% among films), against a bar of 11% and 64% for predicting no change", "least_change_taken_as_resolved": "26%"}, "refractive index": {"bar": "missed, with an error in a change of 4.1% among films, against a bar of 3.5% and 19% for predicting no change", "least_change_taken_as_resolved": "7%"}, "dielectric constant κ": {"bar": "missed, with an error in a change of 37% (45% among films), against a bar of 15% and 90% for predicting no change", "least_change_taken_as_resolved": "57%"}, "Tauc gap": {"bar": "missed, with an error in a change of 23%, against a bar of 9% and 39% for predicting no change", "least_change_taken_as_resolved": "26%"}, "mean bond length": {"bar": "missed, with an error in a change of 2.7% among films, against a bar of 2% and 22% for predicting no change", "least_change_taken_as_resolved": "4%"}, "mean coordination number": {"bar": "missed, with an error in a change of 13% (15% among films), against a bar of 10% and 69% for predicting no change", "least_change_taken_as_resolved": "17%"}}}, "known_limit": "In the comparison with measurements, five of nine films with much La or Zr had a calculated κ of 1.6 to 1.8 times the measured one, though two of LaLuO₃ had a third too little. So a rise in κ that comes from adding either may not be real.", "density_g_per_cm3": {"mean": 7.266, "standard_error": 0.051, "cells": 6}, "youngs_modulus_gpa": {"mean": 116.512, "standard_error": 3.948, "cells": 6}, "refractive_index": {"mean": 2.084, "standard_error": 0.008, "cells": 4}, "static_dielectric_constant": {"mean": 22.512, "standard_error": 1.352, "cells": 4}, "tauc_gap_ev": {"mean": 5.326, "standard_error": 0.042, "cells": 4}, "mean_coordination": {"mean": 6.614, "standard_error": 0.058, "cells": 6}, "mean_bond_length_angstrom": {"mean": 2.297, "standard_error": 0.005, "cells": 6}, "formation_energy_ev_per_atom": {"mean": -3.759, "standard_error": 0.006, "cells": 6}, "reuss_lower_bound_on_youngs_modulus_gpa": 107.615, "neighbours": {"Hf": {"O": {"number": 6.013, "median_distance_angstrom": 2.088}}, "La": {"O": {"number": 7.344, "median_distance_angstrom": 2.498}}, "O": {"Hf": {"number": 1.261, "median_distance_angstrom": 2.088}, "La": {"number": 1.895, "median_distance_angstrom": 2.498}, "Zr": {"number": 0.578, "median_distance_angstrom": 2.096}}, "Zr": {"O": {"number": 5.972, "median_distance_angstrom": 2.096}}}, "spectrum": {"note": "Near and below the gap it includes the defect states that so fast a quench leaves.", "photon_energy_ev": [4.3, 4.8, 5.3, 5.8, 6.3, 6.8, 7.3, 7.8, 8.3], "epsilon_2": [0.0, 0.0, 0.03, 0.38, 1.496, 3.299, 4.691, 5.046, 5.027]}, "notes_on_the_results": {"remarks": ["HSE06's highest filled and lowest empty levels at Γ, which may be a defect's, lie 5.16, 5.12, 4.98, 5.21 eV apart in the cells. It puts the six levels on each side of the gap 1.11 eV further apart, on average, than r²SCAN does.", "Tauc's line is fitted to the cells' mean r²SCAN spectrum of independent electrons, raised by that much, where α is 30,000 to 200,000 cm⁻¹. α first reaches 10,000 cm⁻¹ at 5.50 eV and 100,000 cm⁻¹ at 6.10 eV.", "The cells' own indices are 2.099, 2.095, 2.077, 2.065, and those cells' mean density is 7.229 g/cm³."]}, "run_times": ["melt and quench on the learned potential PET-MAD-S 1.6 (with VASP's single points, to correct its pressure), 6 runs (97 atoms): 4,386 to 8,925 s each on 4 vCPUs (AMD EPYC, Intel Xeon).", "r²SCAN+rVV10 relaxation in VASP, 6 runs (97 atoms): 465 to 2,498 s each on 16 vCPUs (AMD EPYC, Intel Xeon).", "r²SCAN response to a field in VASP, 4 runs (97 atoms): 2,237 to 3,232 s each on 16 vCPUs (AMD EPYC).", "r²SCAN+rVV10 force constants in VASP, 4 runs (97 atoms): 808 to 2,597 s each on 16 vCPUs (AMD EPYC).", "r²SCAN+rVV10 elastic constants in VASP, 6 runs (97 atoms): 1,424 to 5,225 s each on 16 vCPUs (AMD EPYC, Intel Xeon).", "HSE06 levels in VASP, 4 runs (97 atoms): 305 to 517 s each on 16 vCPUs (AMD EPYC).", "r²SCAN optical spectrum in VASP, 4 runs (97 atoms): 1,058 to 1,561 s each on 16 vCPUs (AMD EPYC)."]}